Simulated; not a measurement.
{"formula": "CrOBr2", "space_group": "Immm", "property": "magnetocrystalline anisotropy and orbital moments", "method": {"name": "r²SCAN with spin–orbit coupling, by second variation with a local stand-in for r²SCAN's exchange–correlation kernel in the spins' response", "program": "dft", "known_error": "On 20 ferromagnetic metals in our tests, given their measured structures and orders, it had the measured easy direction for 15 and the anisotropy constant within a factor of two for 10, but another order can reverse its sign."}, "notes": ["These values belong to the calculated collinear order, which may well not be the real one, and another order would have others.", "The finest k-mesh has 4,096 points, with 56 empty bands and a smearing of 0.1 eV.", "The remaining notes are on the crystal's structure and ground state.", "r²SCAN+U+rVV10 can choose the wrong magnetic order, or give one to a crystal that really has none."], "caution": "The crystal's structure or ground state is in some doubt; see the notes after the results.", "structure": {"cell": {"a": 3.575, "b": 3.598, "c": 12.594}, "sites": [["Cr", "2a", 0, 0, 0], ["O", "2b", 0, 0.5, 0.5], ["Br", "4j", 0.5, 0, 0.3602]], "relaxed_in": "r²SCAN+U+rVV10 (U = 1 eV on Cr)", "starting_structure": "a calculated one from the Open Quantum Materials Database"}, "values": {"anisotropy_constant_MJ_per_m3": null}, "ground_state": {"method": "r²SCAN+U+rVV10", "program": "dft", "energy_above_hull_meV_per_atom": 219, "magnetic_order": "ferromagnetic", "kind_of_order_is_decided_in_this_method": false}, "notes_on_the_results": {"notes": ["None of the figures below is given as a value, since it is an oxide or a halide that comes out as a metal, which is often false and then spoils the anisotropy.", "Spin–orbit coupling is added to the collinear state by second variation. In r²SCAN the spin moments within atomic spheres are Cr 1.77, O −0.23 μB. This calculation leaves out the U, so its moments and gap differ from the ground state's. The net spin moment gives μ₀M = 0.29 T.", "The easiest direction comes out as a. Spins along c cost 0.0079 meV per magnetic atom more, and along b, the hardest, 0.0840. The barrier between the first two is K = 0.016 MJ/m³, to within about 0.061 from the k-points and their smearing.", "Orbital moments within atomic spheres, in second variation, with the spins along a and then along c, and positive where parallel to the atom's spin: Cr 0.011 and 0.004; O 0.003 and 0.000; Br 0.004 and 0.006 μB.", "The remaining notes are on the crystal's structure and ground state.", "The crystal's relaxation began in space group C2/m with 4 atoms in the primitive cell, and ended within 0.03 Å of the higher symmetry of space group Immm.", "The magnetic order is undecided, since the lowest states are too close to rank with confidence.", "The crystal comes out as a metal with its U, which suits insulators: a U favours moments, and an order of charges or orbitals that would open a gap can be missed."]}, "run_times": {"this_property": ["r²SCAN single point with force-theorem magnetic anisotropy (4 atoms, 512 k-points, spin-polarised): 57 s on 4 vCPUs (Intel Xeon).", "r²SCAN single point with force-theorem magnetic anisotropy (4 atoms, 512 k-points, 4,096-point k-mesh for the non-self-consistent bands, spin-polarised): 44 s on 16 vCPUs (Intel Xeon).", "pymatgen, Ewald sums of magnetic dipoles: 1 s on 4 vCPUs (AMD EPYC).", "Together these used 16 vCPU-minutes."]}}